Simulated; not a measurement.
{"formula": "La2(CN2)3", "space_group": "R-3c", "property": "electric field gradients and quadrupole couplings", "method": {"name": "r²SCAN", "program": "dft", "known_error": "In our tests on 74 crystals, 83 quadrupole couplings of various elements lay typically 10% from the measured ones, and within 25% four times in five, though small ones can be far off."}, "notes": ["The gradients are for atoms at rest. Vzz is the tensor's principal value of largest size. A coupling is the size of eQVzz/h, for the isotope's tabulated quadrupole moment Q (Stone, IAEA, INDC(NDS)-0833, 2021).", "The remaining notes are on the crystal's structure and ground state.", "The gap in r²SCAN is typically 20 to 30% too narrow, by our tests."], "structure": {"cell": {"a": 6.986, "c": 30.289}, "sites": [["La", "12c", 0, 0, 0.1603], ["C", "18e", 0.2794, 0, 0.25], ["N", "36f", 0.017, 0.4273, 0.9541]], "relaxed_in": "r²SCAN", "starting_structure": "a guess, made by putting other elements into another crystal's structure, and relaxing or resizing it with learned potentials"}, "values": {"sites": {"La": {"Vzz_1e21_V_per_m2": 2.4, "asymmetry": 0.0, "isotope": "139La", "quadrupole_coupling_size_MHz": 12.0, "highest_NQR_line_MHz": 2.56}, "C": {"Vzz_1e21_V_per_m2": -4.07, "asymmetry": 0.07}, "N": {"Vzz_1e21_V_per_m2": 1.22, "asymmetry": 0.37, "Vzz_axis": "towards a neighbouring C", "isotope": "14N", "quadrupole_coupling_size_MHz": 0.605, "highest_NQR_line_MHz": 0.51}}}, "ground_state": {"method": "r²SCAN", "program": "dft", "energy_above_hull_meV_per_atom": 47, "magnetic_order": "none"}, "notes_on_the_results": {"notes": ["By Löwdin's projections, N's p orbital along the axis of Vzz holds 1.33 electrons, and the two across it 1.40 each on average. These counts move charge from anions to cations, so they compare only between sites with like neighbours, and to about 0.03 electron. In our tests an imbalance of under 0.2 electron followed the gradient poorly.", "The remaining notes are on the crystal's structure and ground state.", "The crystal lies 47 meV per atom above another structure of this formula, one built by analogy with a form of Ce₂C₃N₆, in space group C2/m."]}, "run_times": {"this_property": ["r²SCAN single point with electric field gradients (22 atoms, 108 k-points): 14 s on 4 vCPUs (AMD EPYC).", "r²SCAN single point (22 atoms, 108 k-points): 20 s on 4 vCPUs (AMD EPYC).", "Together these used 2.3 vCPU-minutes."]}}